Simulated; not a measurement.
{"formula": "Rb3P6N11", "space_group": "P4_132", "property": "orbital make-up of the electronic states", "method": {"name": "r²SCAN, with Löwdin's projections of the states", "program": "our DFT code", "known_error": "In our tests on 61 crystals, our DFT code and VASP agreed within 0.05 eV on a centre and 1 point on a share nine times in ten, but another choice of orbitals often changes a share by 10 to 60% of itself, and typically moves a centre by 0.1 eV, or by 0.3 for an early metal's d and 0.7 for a metal's p."}, "notes": ["Our DFT code projects the states on free atoms' orbitals, made orthogonal by Löwdin's method, and our own script averages over energy, so counts and shares are approximate.", "A shell's centre is the mean energy of the middle 80% of its filled states, over all its element's atoms, and its marks are the means around their 10% and 90% points. Its count includes its share of the bonds, so a formally empty shell has one too.", "Energies are from the valence-band top, and states are counted down to −12 eV, or −17 for Rb 4p. A shell may have gaps between its marks, so its centre is a mean and needn't be a level. Weight in a distant band can pull a mark far out, and the centre too.", "The shares of the highest filled and the lowest empty state are means over any states that are degenerate with them. Those within 0.3 eV can differ, since a flatter band nearby can outweigh that state.", "These states are calculated without spin–orbit coupling, which would split Rb 4p.", "The remaining notes are on the crystal's structure and ground state.", "The gap in r²SCAN is typically 20 to 30% too narrow, by our tests."], "caution": "Some of these results are doubtful; see the notes after them.", "structure": {"cell": {"a": 10.525}, "sites": [["Rb", "4a", 0.375, 0.375, 0.375], ["Rb", "8c", 0.7619, 0.7619, 0.7619], ["P", "24e", 0.0405, 0.8206, 0.5475], ["N", "8c", 0.1994, 0.1994, 0.1994], ["N", "12d", 0.125, 0.1914, 0.4414], ["N", "24e", 0.0109, 0.3466, 0.2767]], "relaxed_in": "r²SCAN", "starting_structure": "a calculated one from the Materials Project"}, "values": {"filled_shells": {"Rb 4p": {"electrons_per_atom": 6.0, "centre_eV": -9.89, "lower_mark_eV": -10.7, "upper_mark_eV": -9.4}, "P 3p": {"electrons_per_atom": 1.5, "centre_eV": -6.8, "lower_mark_eV": -10.2, "upper_mark_eV": -2.7}, "N 2p": {"electrons_per_atom": 4.4, "centre_eV": -3.43, "lower_mark_eV": -8.8, "upper_mark_eV": -0.7}}, "shares_within_0.3_eV_of_the_valence_band_top_percent": {"N 2p": 93, "P 3p": 2, "the rest": 5}, "shares_within_0.3_eV_of_the_conduction_band_bottom_percent": {"P 3p": 5, "N 2p": 4, "the rest": 91}, "shares_of_the_highest_filled_state_percent": {"N 2p": 95, "P 3p": 1, "the rest": 4}, "shares_of_the_lowest_empty_state_percent": {"P 3p": 3, "N 2p": 2, "the rest": 95}}, "ground_state": {"method": "r²SCAN", "program": "our DFT code", "energy_above_hull_meV_per_atom": 0, "magnetic_order": "none"}, "notes_on_the_results": {"notes": ["What a shell has below the lowest energy that is counted, as in the 2s bands of N, O and F, is left out, so its count can be short. That limit may run through a band here, so the marks and centres of P 3p may depend on it.", "The highest energy at which Rb 4p holds most of the states is −9.42 eV, with no empty range between that and the next filled states.", "The rest of the states lies in shells that aren't named, such as most elements' outer s, or in no orbital, as between the atoms. At the conduction-band bottom it is so large that the named shells are a poor description. Most metals' empty p shells aren't projected on, so their neighbours' counts and shares take in part of that weight."]}, "run_times": {"this_property": ["Our DFT code, r²SCAN single point with density of states (80 atoms, 3×3×3 k-mesh, 6×6×6 k-mesh for the density of states): 4.7 min on 16 vCPUs (AMD EPYC)."]}}